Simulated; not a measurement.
{"material": "amorphous Si₆₃Sr₂₁K₁₆ oxide", "nominal_atomic_percent": {"K": 6.27, "O": 60.78, "Si": 24.71, "Sr": 8.24}, "how_its_cells_were_made": "The learned potential PET-MAD-S 1.6 cooled 6 melts of about 98 atoms (starting temperature 3800 to 4300 K) at 84 to 95 K/ps, with its pressure corrected to DFT's, to 45% of their starting temperature, and then to 300 K in a few ps. VASP, in r²SCAN+rVV10 without spin, then relaxed each glass's atoms and volume at 0 K. Springs kept the hot anions from pairing. So fast a quench leaves more disorder than a real glass has, and the composition may really crystallise or unmix.", "cell": "Number 5 of 6. One cell's values scatter about the glass's.", "atoms_in_the_cell": {"K": 6, "O": 59, "Si": 24, "Sr": 8}, "structure": {"method": "A learned potential's quench, last relaxed in r²SCAN+rVV10 by our DFT code.", "cubic_cell_side_angstrom": 11.538, "positions_angstrom": {"K": [[1.78, 4.74, 0.64], [10.94, 10.67, 1.64], [11.45, 6.48, 9.09], [4.83, 6.19, 1.96], [10.23, 2.43, 3.87], [7.78, 6.25, 3.53]], "O": [[1.34, 10.76, 9.18], [4.8, 9.46, 9.45], [5.24, 4.95, 8.89], [6.24, 9.77, 0.07], [0.27, 10.35, 6.78], [2.81, 3.1, 7.42], [8.26, 10.46, 1.73], [6.96, 4.87, 1.32], [1.32, 9.41, 3.14], [8.78, 10.82, 9.07], [8.28, 0.45, 4.05], [6.23, 7.4, 10.33], [4.36, 1.64, 5.75], [7.47, 6.71, 8.01], [5.86, 10.95, 6.16], [0.72, 11.52, 4.37], [8.43, 0.97, 10.94], [6.47, 8.39, 2.37], [1.46, 6.08, 5.81], [2.44, 9.79, 0.53], [2.23, 2.81, 4.89], [2.46, 0.08, 2.42], [1.94, 4.47, 9.41], [1.68, 8.43, 8.0], [8.23, 4.38, 5.67], [10.88, 0.71, 9.93], [10.79, 9.14, 8.87], [1.76, 7.45, 10.72], [1.39, 0.48, 0.04], [6.47, 1.58, 7.48], [6.83, 7.89, 5.59], [4.05, 0.51, 0.34], [10.06, 4.8, 7.56], [3.85, 7.16, 6.65], [3.54, 3.64, 2.63], [0.36, 7.08, 3.63], [4.28, 4.68, 11.49], [8.85, 3.43, 0.15], [1.56, 1.88, 9.36], [4.19, 7.99, 0.08], [6.12, 11.03, 2.54], [6.44, 3.4, 10.67], [2.25, 7.42, 1.72], [8.54, 9.02, 7.33], [7.52, 1.59, 1.7], [9.06, 1.87, 8.48], [10.68, 5.03, 4.94], [3.65, 5.1, 4.84], [8.67, 8.13, 9.82], [2.95, 7.52, 4.19], [10.68, 1.13, 6.17], [4.06, 2.73, 9.77], [9.23, 6.84, 6.06], [10.16, 1.5, 1.47], [4.18, 0.36, 7.98], [8.03, 5.52, 10.33], [1.75, 0.93, 6.58], [1.34, 4.74, 3.52], [3.17, 10.4, 4.79]], "Si": [[7.55, 4.4, 11.49], [0.67, 9.62, 8.19], [7.93, 7.61, 6.67], [9.2, 9.27, 8.79], [2.86, 2.05, 6.18], [7.65, 0.21, 2.64], [2.04, 10.76, 3.75], [9.29, 0.77, 9.59], [2.77, 4.01, 3.94], [1.72, 7.87, 3.18], [2.7, 11.38, 0.82], [0.52, 5.72, 4.52], [5.34, 8.71, 10.72], [9.5, 5.22, 6.12], [0.95, 0.54, 10.03], [7.57, 6.91, 9.62], [0.42, 0.21, 5.96], [8.86, 1.9, 0.72], [2.64, 3.09, 9.04], [5.25, 0.75, 6.83], [6.76, 9.74, 1.63], [2.57, 8.19, 0.29], [3.05, 6.48, 5.49], [4.96, 4.09, 10.2]], "Sr": [[5.49, 0.39, 9.91], [7.31, 3.8, 7.88], [11.23, 2.8, 7.83], [5.38, 9.36, 4.42], [3.66, 9.68, 7.26], [8.28, 0.2, 6.43], [5.12, 2.58, 1.41], [3.34, 6.57, 8.99]]}}, "density": {"method": "The volume that VASP's r²SCAN+rVV10 gave after the learned potential's quench.", "known_error": "It was 4% from the measured density (root mean square) in 45 oxide glasses and dense films.", "g_per_cm3": 2.76}, "thermal_conductivity": {"method": "Calculated by the harmonic theory of Allen and Feldman, in r²SCAN+rVV10 without spin, by our plane-wave PAW DFT code. That relaxed the cell's atoms again at its volume, to 0.003 eV/Å, and found its force constants by perturbation theory, at 500 eV and Γ. They were interpolated to 4×4×4 wavevectors, with the long-ranged forces of the Born charges. A mode's diffusivity sums its couplings to the others by the heat flux, and we gave that sum's delta function a Gaussian's standard deviation of 1.3 meV, which is four spacings of the lower half of the modes. The modes have Bose–Einstein statistics, and the structure is frozen at every temperature. Anharmonicity, the long free paths of sound waves, any electrons' heat and a film's interfaces are left out.", "known_error": "It usually reads low, and it failed its check on films. For about 55 bulk oxide glasses at room temperature, it gave a median 0.8 of the measured value, and 0.65 to 1.1 for eight in ten. About a quarter of those were measured as diffusivities, which we multiplied by our own heat capacities. For 19 oxide and nitride films the median was 0.8 too, but that range was 0.5 to 1.6, and it predicted the changes between one laboratory's films no better than assuming none. In–Zn and In–Ga–Zn oxides read 0.45 to 0.75, and no oxide of Hf or Zr could be checked. Other temperatures are nearly unchecked, and the cold values can be much lower still, as Si₃N₄'s was at 100 K.", "cautions": ["Some of these results are doubtful; see the notes after them."], "at_300_k_w_per_m_k": 0.61, "along_x_y_and_z_at_300_k_w_per_m_k": [0.554, 0.656, 0.62], "by_temperature_w_per_m_k": {"100 K": 0.37, "150 K": 0.464, "200 K": 0.528, "250 K": 0.575, "300 K": 0.61, "400 K": 0.661, "500 K": 0.694, "600 K": 0.716}, "notes_on_the_results": {"cautions": ["In this cell, some interpolated modes away from Γ are imaginary, and are left out."]}}, "dielectric_response": {"method": "Perturbation theory in r²SCAN+rVV10 by our DFT code, on a shifted 2×2×2 mesh, with the ions' part from the harmonic modes at Γ. One soft mode can dominate that part in a cell.", "known_error": "These weren't themselves checked against measurements. In 356 oxide cells both constants were a median 2% above those of a method in VASP, whose static constant erred by about 25% against measured oxides. That one was 1.6 to 1.8 times too high for five of nine films with much La or Zr, and only 0.4 to 0.6 of the four highest measured constants, those of Nb₂O₅, SrTa₂O₆, LaLuO₃ and a bismuth borate.", "electronic_dielectric_constant": 2.34, "static_dielectric_constant": 7.46, "mean_born_charges_e": {"K": 1.19, "O": -1.67, "Si": 3.01, "Sr": 2.37}}, "run_times": ["r²SCAN+rVV10 relaxation, perturbation theory with a field and Allen–Feldman sums in our DFT code (97 atoms): 468 s on 16 vCPUs (AMD EPYC)."]}